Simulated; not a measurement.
{"formula": "LiBaHoTe3", "space_group": "Cmcm", "property": "Bader charges", "method": {"name": "r²SCAN+rVV10, with Bader's analysis of the density", "program": "our DFT code", "known_error": "In our tests on ten compounds of lanthanides with 4f in the core, our DFT code's charge on the lanthanide was 0.03 to 0.08 e higher than VASP's, and no other element's differed by more."}, "notes": ["Sites are numbered by element in the order of the structure's list, and are given only where an element's atoms differ by 0.05 e or more.", "A Bader charge is not an oxidation state: in a salt it's usually smaller, and in an alloy it also counts how the atoms share the space.", "Our own script averages the atoms' charges, and gives any maximum of the density on a bond between two like atoms of a non-metal or metalloid to those atoms.", "The values leave out spin–orbit coupling.", "The remaining notes are on the crystal's structure and ground state.", "Ho is calculated as trivalent, with its 4f electrons held in the core, so their moment and levels are left out. Its PAW file is pslibrary's, regenerated with an added f projector that was set by agreement with VASP.", "Without spin–orbit coupling, a narrow gap in r²SCAN+rVV10 of a compound of Sb, Te, Hg or Tl can be too wide as well as too narrow.", "With spin–orbit coupling a gap in r²SCAN+rVV10 is usually too narrow, so it needn't be nearer the real one than the gap without.", "The ground state's values with spin–orbit coupling are our DFT code's without it, plus the changes that VASP finds in r²SCAN, since our DFT code can't add it with our PAW files that hold 4f electrons in the core."], "caution": "The crystal's structure or ground state is in some doubt; see the notes after the results.", "values": {"mean_charges_e": {"Li": 0.86, "Ba": 1.43, "Ho": 1.79, "Te": -1.36}, "charges_of_unlike_sites_e": {"Te1": -1.4, "Te2": -1.34}, "mean_basin_volumes_Å3": {"Li": 3.7, "Ba": 28.7, "Ho": 17.4, "Te": 46.7}}, "structure": {"cell": {"a": 4.506, "b": 14.829, "c": 11.366}, "sites": [["Li", "4c", 0, 0.4711, 0.25], ["Ba", "4c", 0, 0.7501, 0.25], ["Ho", "4a", 0, 0, 0], ["Te", "4c", 0, 0.0728, 0.25], ["Te", "8f", 0, 0.3637, 0.0554]], "relaxed_in": "r²SCAN+rVV10", "starting_structure": "a calculated one from the Alexandria database"}, "ground_state": {"method": "r²SCAN+rVV10", "program": "our DFT code", "energy_above_hull_meV_per_atom": 0, "magnetic_order_without_4f_moments": "none"}, "notes_on_the_results": {"notes": ["The remaining notes are on the crystal's structure and ground state.", "The ground state's band edges weren't searched for again with spin–orbit coupling, so its gap with that may be too wide."]}, "run_times": {"this_property": ["Our DFT code, r²SCAN+rVV10 single point with Bader charges (12 atoms, 120 k-points): 20 s on 4 vCPUs (AMD EPYC)."]}}